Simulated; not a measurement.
{"formula": "Ba6Ga2O", "space_group": "P2_1/c", "property": "orbital make-up of the electronic states", "method": {"name": "r²SCAN, with Löwdin's projections of the states", "program": "our DFT code", "known_error": "In our tests on 61 crystals, our DFT code and VASP agreed within 0.05 eV on a centre and 1 point on a share nine times in ten, but another choice of orbitals often changes a share by 10 to 60% of itself, and typically moves a centre by 0.1 eV, or by 0.3 for an early metal's d and 0.7 for a metal's p."}, "notes": ["Our DFT code projects the states on free atoms' orbitals, made orthogonal by Löwdin's method, and our own script averages over energy, so counts and shares are approximate.", "A shell's centre is the mean energy of the middle 80% of its filled states, over all its element's atoms, and its marks are the means around their 10% and 90% points. Its count includes its share of the bonds, so a formally empty shell has one too.", "What a shell has below the lowest energy that is counted, as in the 2s bands of N, O and F, is left out, so its count can be short.", "Energies are from the Fermi level, and states are counted down to −12 eV, or −17 for Ba 5p and Ga 4s. A shell may have gaps between its marks, so its centre is a mean and needn't be a level. Weight in a distant band can pull a mark far out, and the centre too.", "Densities of states are of both spins, and are converged to about 5%, except beside narrow peaks and in dips. Those at the Fermi level are averaged over about 0.1 eV, so beside a steep edge they take in its tail.", "The rest of the states lies in shells that aren't named, such as most elements' outer s, or in no orbital, as between the atoms. Most metals' empty p shells aren't projected on, so their neighbours' counts and shares take in part of that weight.", "The empty d shell of Ba is projected on for the shares, and not for the counts.", "The d shell of Ba is wide enough to take in part of the neighbours' states, so its weight at the Fermi level can be too high.", "These states are calculated without spin–orbit coupling, which would split Ba 5p.", "The remaining notes are on the crystal's structure and ground state.", "r²SCAN can give a metal moments that are too large, or that the real one lacks, and can choose the wrong order."], "caution": "The crystal's structure or ground state is in some doubt; see the notes after the results.", "structure": {"cell": {"a": 7.72, "b": 8.075, "c": 13.543, "beta": 124.61}, "sites": [["Ba", "4e", 0.1327, 0.0209, 0.2356], ["Ba", "4e", 0.2392, 0.7153, 0.0518], ["Ba", "4e", 0.3389, 0.1908, 0.054], ["Ga", "4e", 0.2729, 0.0652, 0.7483], ["O", "2a", 0, 0, 0]], "relaxed_in": "r²SCAN", "starting_structure": "a calculated one from the Alexandria database"}, "values": {"filled_shells": {"Ba 5p": {"electrons_per_atom": 5.9, "centre_eV": -14.18, "lower_mark_eV": -14.6, "upper_mark_eV": -13.9}, "Ga 4s": {"electrons_per_atom": 1.7, "centre_eV": -5.25, "lower_mark_eV": -5.5, "upper_mark_eV": -4.7}, "Ga 4p": {"electrons_per_atom": 3.3, "centre_eV": -0.58, "lower_mark_eV": -1.2, "upper_mark_eV": -0.1}, "O 2p": {"electrons_per_atom": 5.3, "centre_eV": -3.87, "lower_mark_eV": -3.9, "upper_mark_eV": -3.8}}, "states_at_the_fermi_level_per_eV_per_atom": 0.75, "mean_states_per_eV_per_atom_in_ranges_from_the_fermi_level": {"−1.5 to 0 eV": 0.88, "−0.3 to 0 eV": 1.14, "0 to 0.3 eV": 0.37, "0 to 1.5 eV": 0.88}, "shares_at_the_fermi_level_percent": {"Ga 4p": 49, "Ba 5d": 41, "Ga 4s": 1, "the rest": 8}, "states_at_the_fermi_level_per_eV_per_atom_of_its_element": {"Ba 5d": 0.47, "Ga 4s": 0.019, "Ga 4p": 1.66, "O 2p": 0.029}}, "ground_state": {"method": "r²SCAN", "program": "our DFT code", "energy_above_hull_meV_per_atom": 17, "magnetic_order": "ferromagnetic", "kind_of_order_is_decided_in_this_method": false}, "notes_on_the_results": {"notes": ["Within 1.5 eV of the Fermi level the density of states, per eV and atom and averaged over about 0.1 eV, is highest (1.58) at +1.10 eV. Within 1.5 eV of the Fermi level it is lowest (0.038) at +0.35 eV.", "The remaining notes are on the crystal's structure and ground state.", "The magnetic order is undecided, since no order with opposed spins was tried."]}, "run_times": {"this_property": ["Our DFT code, r²SCAN single point with density of states, 4 runs (18 atoms, 432-point k-mesh for the density of states, spin-polarised): from 4.9 min (100 k-points) to 8.2 min (245 k-points) on 16 vCPUs (AMD EPYC), summing to 27 min.", "Of these, the runs added for the analysis of the shells (methods run: r²SCAN) used 3.8 vCPU-hours.", "Of these, the runs added for the analysis of the Fermi level (methods run: r²SCAN) used 3.2 vCPU-hours.", "A calculation may also rest on runs that weren't added for it."]}}